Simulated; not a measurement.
{"material": "I-43d Y₂C₃(110) on Pm-3m FeCo(110)", "family": "joints between two conductors", "design": {"substrate": "FeCo", "film": "Y2C3", "fit": 1}, "method": "One abrupt interface between two stoichiometric slabs in vacuum, at 0 K, with the film strained to the substrate. Indices are on the axes of each space group's standard setting. Each crystal was relaxed beforehand in r²SCAN+rVV10 in VASP. The learned potential PET-MAD ranked its faces and endings, and with D3 chose the arrangement, and but for magnetic metals and some other magnets set the film's thinning and inner displacements and each slab's far face, which DFT holds as they are. r²SCAN+rVV10 in our DFT code (PAW, 480 eV, dipole correction) relaxed up to 6 Å on each side of the interface, and the same atoms of each slab alone, for up to three pairs of endings. The values are those of the pair with the highest work of separation less the cost of its two cuts, which is the potential's less what the bare slabs gain in DFT.", "check_against_measurements": {"summary": "The works were compared with published values for 30 pairs. The 6 pairs of solid elements, whose values rest on estimated surface energies, were 0.27 J/m² off (root mean square), but the 24 of a metal on a carbide, nitride or boride, mostly measured as liquid drops and then raised by 28% (the median by which the solid metals' calculated surface energies exceed their liquids' measured surface tensions), were 1.3 J/m² too high on average, and their differences hardly beat predicting none (1.15 against 1.26 J/m²). The work functions of 41 faces, nearly all of elements, were 0.31 eV off, and 0.11 eV too low on average. Works between other compounds, and the distance, are unchecked. About a fifth of the library was added after this comparison: most of its magnets, ordered alloys and semimetals, every crystal of over 24 atoms, and those with Pr, Nd or a noble gas.", "properties": {"work of separation": {"bar": "missed, with an error in a change of 1.18 J/m², against a bar of 0.45 and 1.44 for predicting no change", "least_change_taken_as_resolved": "1.45 J/m²"}, "contact potential": {"bar": "missed, with an error in a change of 0.41 eV, against a bar of 0.30 and 0.82 for predicting no change", "least_change_taken_as_resolved": "0.45 eV"}}}, "warnings": ["Nothing tests how far the two crystals would react in time, or whether this interface could be grown. Other faces, endings or oxygen contents can give very different values."], "substrate": {"formula": "FeCo", "space_group": "Pm-3m", "lattice_lengths_A": [2.828, 2.828, 2.828], "face": "(110)", "cells_in_the_ending": 1, "outer_planes_before_relaxing": "FeCo, FeCo at 2.0 Å", "on_the_relaxed_bare_face": "each element's outermost atom lies at a depth of 0.0 Å for Fe and 0.1 Å for Co", "bare_work_function_eV": 5.02}, "film": {"formula": "Y2C3", "space_group": "I-43d", "lattice_lengths_A": [8.221, 8.221, 8.221], "face": "(110)", "cells_in_the_ending": 1, "outer_planes_before_relaxing": "Y₂C, Y at 0.6 Å, C₃ at 1.4 Å, C at 1.7 Å", "on_the_relaxed_bare_face": "each element's outermost atom lies at a depth of 0.0 Å for Y and 0.2 Å for C", "note": "The lattice lengths are the unstrained crystal's, and the bare levels the strained film's.", "bare_work_function_eV": 3.1}, "fit": "1 cell of Y₂C₃(110) on 4 of FeCo(110), with [1-11] along [1-12], in 45.2 Å² and 88 atoms; the film is strained by −2.7% and −2.7% in the plane and +2.9% along its normal", "values": {"work_of_separation_J_per_m2": 2.66, "shortest_distance_across_A": 2.05, "contact_potential_eV": -1.92}, "standard_errors": {"work_of_separation_J_per_m2": 0.24, "contact_potential_eV": 0.25, "shortest_distance_across_A": 0.07}, "definitions": {"work_of_separation_J_per_m2": "The energy to part the interface into two relaxed slabs, with the film still strained.", "shortest_distance_across_A": "The shortest distance between an atom of the substrate and one of the film.", "contact_potential_eV": "The film's work function less the substrate's, on the bare faces that join.", "standard_errors": "Rough allowances for tied endings, a field in a slab, charge in r²SCAN's bands or a semimetal's gap on the k-mesh. They aren't statistical, and leave out the method's own error."}, "search": ["the learned potential PET-MAD, with D3's dispersion, relaxed 30 placings of 3 pairs of endings, and has a work of separation of 2.86 J/m² for this one", "FeCo ends, before relaxing and in one cell of its face, in FeCo, FeCo at 2.0 Å", "Y₂C₃ ends, before relaxing and in one cell of its face, in Y₂C, Y at 0.6 Å, C₃ at 1.4 Å, C at 1.7 Å", "the potential has no spin, and was given Cr in place of Fe and Ni in place of Co", "in the search, ferromagnetic FeCo kept its bulk's structure throughout"], "other_endings": ["in the same DFT with Y₂C₃ ending in YC, Y at 0.6 Å, C₃ at 1.4 Å, C at 1.7 Å (the cut goes through a plane of Y₂C₂, and leaves it partly filled, with YC), which ranks 0.07 J/m² behind: contact potential −2.42 eV and work of separation 2.73 J/m², with a bare work function of 2.60 eV for Y₂C₃ and C–Fe nearest across (its joined cell's furthest atom, of Y, moved 2.03 Å; less sure, for a rearranged joined cell and a slab that may have changed form)", "in the same DFT with Y₂C₃ ending in C, Y at 0.3 Å, C₃ at 1.1 Å, C at 1.5 Å, which ranks 0.50 J/m² behind: contact potential −2.26 eV and work of separation 2.19 J/m², with a bare work function of 2.76 eV for Y₂C₃ and C–Fe nearest across (its joined cell's furthest atom, of C, moved 1.02 Å)", "another pair of endings ties with the first, in this ranking or in the potential's alone, so its values could have come first"], "bonding": "shortest distance across 2.05 Å (C–Fe, the film's atom first); contacts within 1.17 times their covalent radii and 0.7 Å of both atoms' shortest: C–Fe 2.2 per nm² at 2.05 Å, C–Co 2.2 per nm² at 2.06 Å, Y–Co 6.6 per nm² at 2.65–3.35 Å, Y–Fe 6.6 per nm² at 2.79–3.04 Å", "structure": {"cell_A": [[5.656, 3.999, 0.0], [-5.656, 3.999, 0.0], [0.0, 0.0, 38.4]], "symbols": "Fe Co Fe Co Fe Co Fe Co Fe Co Fe Co Fe Co Fe Co Fe Co Fe Co Fe Co Fe Co Fe Co Fe Co Fe Co Fe Co Fe Co Fe Co Fe Co Fe Co Fe Co Fe Co Fe Co Fe Co C Y C C C C Y C Y Y C Y C C C C Y C Y Y C Y C C C C Y C Y Y C Y C C C C Y C Y Y", "substrate_atoms": 48, "positions_from_the_learned_potential_A": [[2.83, 2.0, 7.42], [-1.41, 4.0, 7.42], [-2.83, 4.0, 9.42], [-1.41, 6.0, 9.42], [2.83, 2.0, 11.42], [-1.41, 4.0, 11.42], [-2.83, 4.0, 13.42], [-1.41, 6.0, 13.42], [2.83, 2.0, 15.42], [-1.41, 4.0, 15.42], [-2.83, 4.0, 17.42], [-1.41, 6.0, 17.42], [0.0, 2.0, 7.42], [-4.24, 4.0, 7.42], [0.0, 0.0, 9.42], [1.41, 2.0, 9.42], [0.0, 2.0, 11.42], [-4.24, 4.0, 11.42], [0.0, 0.0, 13.42], [1.41, 2.0, 13.42], [0.0, 2.0, 15.42], [-4.24, 4.0, 15.42], [0.0, 0.0, 17.42], [1.41, 2.0, 17.42], [0.0, 6.0, 7.42], [1.41, 4.0, 7.42], [0.0, 4.0, 9.42], [1.41, 6.0, 9.42], [0.0, 6.0, 11.42], [1.41, 4.0, 11.42], [0.0, 4.0, 13.42], [1.41, 6.0, 13.42], [0.0, 6.0, 15.42], [1.41, 4.0, 15.42], [0.0, 4.0, 17.42], [1.41, 6.0, 17.42], [-2.83, 2.0, 7.42], [4.24, 4.0, 7.42], [2.83, 4.0, 9.42], [-1.41, 2.0, 9.42], [-2.83, 2.0, 11.42], [4.24, 4.0, 11.42], [2.83, 4.0, 13.42], [-1.41, 2.0, 13.42], [-2.83, 2.0, 15.42], [4.24, 4.0, 15.42], [2.83, 4.0, 17.42], [-1.41, 2.0, 17.42], [-1.47, 6.06, 30.98], [3.56, 4.35, 30.83], [-0.96, 5.01, 30.51], [1.74, 5.65, 29.88], [-3.36, 2.79, 29.78], [-0.29, 1.19, 29.67], [0.53, 3.67, 29.14], [0.34, 1.31, 28.52], [-2.81, 4.98, 28.78], [0.0, 6.89, 28.54], [3.02, 3.48, 28.76], [-2.12, 1.73, 27.79], [2.65, 3.33, 27.47], [-0.76, 4.92, 27.27], [-0.45, 3.69, 26.83], [-3.76, 3.27, 26.77], [0.73, 1.73, 26.18], [0.84, 7.28, 25.96], [-1.53, 6.92, 25.49], [1.31, 4.91, 25.6], [-1.71, 1.33, 25.51], [-2.08, 3.71, 24.92], [-1.02, 1.26, 24.36], [2.15, 1.7, 24.15], [2.21, 3.04, 23.93], [-0.31, 5.32, 23.8], [-4.97, 3.73, 23.22], [0.28, 5.36, 22.57], [2.9, 4.94, 22.6], [0.15, 2.93, 22.59], [-2.46, 3.31, 22.47], [-2.15, 5.7, 22.12], [-3.27, 3.45, 21.38], [-0.66, 0.94, 21.31], [4.72, 3.69, 21.08], [1.15, 3.28, 20.33], [0.57, 5.67, 20.16], [0.99, 3.4, 18.97], [-1.5, 2.83, 19.82], [-4.4, 4.87, 19.82]], "relaxed_positions_A": [[2.83, 2.0, 7.42], [-1.41, 4.0, 7.42], [-2.83, 4.0, 9.42], [-1.41, 6.0, 9.42], [2.83, 2.0, 11.42], [-1.41, 4.0, 11.42], [-2.82, 4.0, 13.42], [-1.41, 6.0, 13.42], [2.84, 2.01, 15.45], [-1.4, 4.0, 15.41], [-2.8, 4.01, 17.37], [-1.4, 5.96, 17.45], [0.0, 2.0, 7.42], [-4.24, 4.0, 7.42], [0.0, 0.0, 9.42], [1.41, 2.0, 9.42], [0.0, 2.0, 11.42], [-4.24, 4.0, 11.42], [-0.01, -0.0, 13.42], [1.42, 2.0, 13.41], [0.01, 2.01, 15.38], [-4.24, 4.01, 15.4], [-0.03, -0.03, 17.33], [1.39, 2.03, 17.37], [0.0, 6.0, 7.42], [1.41, 4.0, 7.42], [0.0, 4.0, 9.42], [1.41, 6.0, 9.42], [0.0, 6.0, 11.42], [1.41, 4.0, 11.42], [0.01, 4.0, 13.42], [1.41, 6.0, 13.42], [-0.0, 5.98, 15.46], [1.42, 4.0, 15.43], [0.01, 3.98, 17.51], [1.45, 6.04, 17.42], [-2.83, 2.0, 7.42], [4.24, 4.0, 7.42], [2.83, 4.0, 9.42], [-1.41, 2.0, 9.42], [-2.83, 2.0, 11.42], [4.24, 4.0, 11.42], [2.82, 4.0, 13.42], [-1.42, 2.0, 13.41], [-2.85, 1.99, 15.4], [4.22, 3.98, 15.41], [2.84, 4.01, 17.55], [-1.42, 1.96, 17.23], [-1.65, 5.81, 30.93], [3.38, 4.1, 30.78], [-1.14, 4.76, 30.46], [1.56, 5.4, 29.82], [-3.54, 2.55, 29.73], [-0.47, 0.94, 29.61], [0.35, 3.43, 29.08], [0.16, 1.06, 28.46], [-2.99, 4.73, 28.73], [-0.18, 6.64, 28.49], [2.84, 3.23, 28.71], [-2.3, 1.49, 27.73], [2.47, 3.08, 27.42], [-0.94, 4.67, 27.21], [-0.63, 3.44, 26.78], [-3.94, 3.02, 26.72], [0.55, 1.48, 26.13], [0.66, 7.03, 25.91], [-1.7, 6.67, 25.44], [1.13, 4.67, 25.54], [-1.89, 1.08, 25.45], [-2.26, 3.44, 24.91], [-1.2, 1.04, 24.31], [1.83, 1.45, 23.95], [2.05, 2.78, 23.95], [-0.61, 5.03, 23.81], [-5.1, 3.47, 23.14], [0.27, 5.09, 22.79], [2.8, 4.68, 22.55], [-0.02, 2.67, 22.59], [-2.6, 3.04, 22.41], [-2.27, 5.43, 22.05], [-3.43, 3.19, 21.31], [-0.84, 0.73, 21.17], [4.61, 3.43, 21.14], [1.15, 3.08, 20.42], [0.48, 5.44, 20.17], [1.06, 3.15, 19.06], [-1.59, 2.64, 19.78], [-4.53, 4.65, 19.78]], "largest_force_eV_per_A": 0.073}, "run_times": ["structure search with the learned potential PET-MAD and D3 (88 atoms): 209 s on 16 vCPUs (Intel Xeon).", "r²SCAN+rVV10 relaxation of a slab in our DFT code, 8 runs (40 to 88 atoms): 109 to 4,005 s each on 16 vCPUs (AMD EPYC, Intel Xeon).", "r²SCAN+rVV10 single point of a slab in our DFT code, 3 runs (88 atoms): 376 to 1,359 s each on 60 vCPUs (Intel Xeon).", "r²SCAN+rVV10 single point of a slab in our DFT code, 3 runs (40 to 48 atoms): 66 to 109 s each on 16 vCPUs (AMD EPYC, Intel Xeon).", "r²SCAN+rVV10 relaxation of a slab in our DFT code (40 atoms): 398 s on 16 vCPUs (Intel Xeon).", "r²SCAN+rVV10 single point of a slab in our DFT code (40 atoms): 126 s on 16 vCPUs (AMD EPYC).", "a step, with no result as it stopped with an error, 6 runs: 569 to 829 s each on 16 vCPUs (AMD EPYC, Intel Xeon)."]}